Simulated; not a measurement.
{"film": "amorphous In–Ga–Zn oxide (In:Ga:Zn = 2:3:1)", "defect": "none", "method": "Plane-wave PAW DFT in VASP 6.6.1, with the potentials In_d, Ga_d_GW, Zn, O and H, at 450 eV, in a periodic amorphous cell of about 72 metal atoms, made self-consistent at the one k-point (¼, ¼, ¼). Each run begins with a rough one in PBEsol, which in a charged cell gives a BRMIX warning, as it starts from neutral atoms. Every run is a single point at a structure that r²SCAN relaxed in our DFT code, in a cell that a learned potential had quenched. r²SCAN and LAK are meta-GGAs, and HSE06 is a screened hybrid. A shift is a core electron's binding energy, as XPS sees it, less its element's mean in the perfect cell. An initial-state shift has no hole, and is that of the depth of r²SCAN's 1s level, for the metals too. A shift with the hole comes from the cost in total energy of taking an electron from one atom's O 1s, In 3d, Ga 2p or Zn 2p shell and out of the cell, while the valence electrons relax, without spin, and the atoms and the other core electrons are held. That cost less the 1s level's depth is set against its mean over eight O, or two atoms of that metal, drawn at random from the perfect cell, and the difference is added to the initial-state shift. So a cell's drawn atoms of one element have the same mean shift in every method, and the methods' agreement on the metals is partly by construction. The crystals were relaxed in r²SCAN in VASP, and then run likewise. In, Ga and Zn count as bonded to O within 2.65, 2.35 and 2.5 Å, and to H within 2.45, 2.2 and 2.25, and H to O within 1.3.", "film's_making": "The film is modelled by 8 cubic, periodic and stoichiometric cells of 174 atoms, with no surface and no hydrogen of their own. A learned potential cooled each from a melt, at 10 K/ps from 1,900 to 700 K, at no pressure. r²SCAN relaxed the cells to zero pressure, though a cube keeps a shear stress of about 1 GPa, and aged them: it put a vacancy (neutral, and +2) or a proton at each O, or a hydride beside each metal atom, relaxed, undid that and relaxed again, and kept any form that was over 0.04 eV lower with no O–O or metal–metal bond. A wider search can still find lower ones. A sputtered or ALD film isn't made so, and its structure may differ.", "known_errors": "An initial-state shift can have the wrong sign beside a defect: in our first 450 or so defects, r²SCAN's hole added 0.4 to 1.0 eV at a hydroxyl, and took 0.3 to 1.0 eV from a metal with trapped electrons, 0.2 ± 0.1 from a hydride's metal and 0.1 ± 0.2 from an O beside a vacancy. Beside a charged defect that was alone, with no free carriers, the shifts would be roughly 0.2 eV higher for each positive charge and lower for each negative one, which can be 100% of them, and that isn't added. The few drawn atoms leave the zero of the shifts with a hole unsure by about 0.04 eV, or 8% of a shift of 0.5 eV. In five defects' cells, a cutoff of 600 eV or four k-points moved r²SCAN's shifts by at most 0.01 eV, or 2% of their mean size. Between gases, such shifts were within about 5% of those of PySCF with all electrons, though each metal had only two or three gases. No larger cell was tried, and no second code has repeated a film.", "lab_check": "Against hydroxyls' measured O 1s shifts in eight crystalline hydroxides and oxyhydroxides, r²SCAN's were 14% (0.16 eV) off on average, mostly too small, which passes our bar of 25%. LAK's and HSE06's were 12% off. In amorphous InGaZnO₄, ZnGa₂O₄ and ZnAl₂O₄, seven separations of O 1s from a metal's line, less the same in that metal's own oxide, were 92% (0.23 eV) off in r²SCAN, which misses that bar, though the sources themselves scatter by 0.1 to 0.3 eV. The shifts of metal–metal bonds in GaSe and InSe had the right sign and were 33% too small, but are too few for a test. No shift at a vacancy or a hydride was checked.", "series": "XPS shifts: perfect cells of amorphous In–Ga–Zn oxide (In:Ga:Zn = 2:3:1)", "cell": {"name": "cell 5", "atoms": "In24 Ga36 Zn12 O102", "side_Å": 12.95, "film's_density_g/cm³": 5.81}, "atoms": [{"line": "In 3d of atom 11", "neighbours": "O at 2.08, 2.11, 2.13, 2.13, 2.38 and 2.41 Å; nearest metal Ga at 3.05 Å", "initial-state_shift_in_r²SCAN_eV": 0.01, "shift_with_the_hole_eV": {"r²SCAN": 0.05, "LAK": 0.03, "HSE06": 0.05}}, {"line": "In 3d of atom 16", "neighbours": "O at 2.14, 2.16, 2.19, 2.24, 2.29 and 2.56 Å; nearest metal Ga at 2.91 Å", "initial-state_shift_in_r²SCAN_eV": 0.14, "shift_with_the_hole_eV": {"r²SCAN": 0.09, "LAK": 0.11, "HSE06": 0.09}}, {"line": "Ga 2p of atom 39", "neighbours": "O at 1.80, 1.85, 1.88 and 1.90 Å; nearest metal Ga at 3.18 Å", "initial-state_shift_in_r²SCAN_eV": -0.2, "shift_with_the_hole_eV": {"r²SCAN": -0.17, "LAK": -0.2, "HSE06": -0.18}}, {"line": "Ga 2p of atom 59", "neighbours": "O at 1.89, 1.91, 1.94, 1.94 and 2.19 Å; nearest metal Ga at 3.05 Å", "initial-state_shift_in_r²SCAN_eV": 0.31, "shift_with_the_hole_eV": {"r²SCAN": 0.28, "LAK": 0.31, "HSE06": 0.29}}, {"line": "Zn 2p of atom 60", "neighbours": "O at 1.88, 1.90, 1.94 and 2.31 Å; nearest metal In at 3.09 Å", "initial-state_shift_in_r²SCAN_eV": 0.38, "shift_with_the_hole_eV": {"r²SCAN": 0.34, "LAK": 0.33, "HSE06": 0.36}}, {"line": "Zn 2p of atom 65", "neighbours": "O at 1.89, 1.95, 1.98 and 2.30 Å; nearest metal Ga at 3.00 Å", "initial-state_shift_in_r²SCAN_eV": -0.14, "shift_with_the_hole_eV": {"r²SCAN": -0.1, "LAK": -0.09, "HSE06": -0.12}}, {"line": "O 1s of atom 90", "neighbours_(and_how_many_O_each_metal_has)": "Ga at 1.88 Å (5 O), Zn at 1.97 Å (4 O), Zn at 2.01 Å (4 O), Ga at 2.06 Å (5 O)", "initial-state_shift_in_r²SCAN_eV": 0.24, "shift_with_the_hole_eV": {"r²SCAN": 0.27, "LAK": 0.24, "HSE06": 0.26}}, {"line": "O 1s of atom 98", "neighbours_(and_how_many_O_each_metal_has)": "In at 2.05 Å (5 O), In at 2.08 Å (6 O), In at 2.13 Å (6 O)", "initial-state_shift_in_r²SCAN_eV": -0.61, "shift_with_the_hole_eV": {"r²SCAN": -0.82, "LAK": -0.84, "HSE06": -0.83}}, {"line": "O 1s of atom 103", "neighbours_(and_how_many_O_each_metal_has)": "Ga at 1.84 Å (5 O), Ga at 1.87 Å (4 O)", "initial-state_shift_in_r²SCAN_eV": -0.28, "shift_with_the_hole_eV": {"r²SCAN": -0.29, "LAK": -0.28, "HSE06": -0.3}}, {"line": "O 1s of atom 128", "neighbours_(and_how_many_O_each_metal_has)": "Ga at 1.82 Å (4 O), Ga at 1.84 Å (4 O), Zn at 2.09 Å (5 O)", "initial-state_shift_in_r²SCAN_eV": 0.01, "shift_with_the_hole_eV": {"r²SCAN": 0.12, "LAK": 0.12, "HSE06": 0.12}}, {"line": "O 1s of atom 146", "neighbours_(and_how_many_O_each_metal_has)": "Ga at 1.87 Å (4 O), Ga at 1.94 Å (5 O), In at 2.29 Å (6 O)", "initial-state_shift_in_r²SCAN_eV": -0.14, "shift_with_the_hole_eV": {"r²SCAN": -0.22, "LAK": -0.19, "HSE06": -0.22}}, {"line": "O 1s of atom 156", "neighbours_(and_how_many_O_each_metal_has)": "Ga at 1.85 Å (4 O), Ga at 1.86 Å (4 O), Zn at 2.01 Å (4 O)", "initial-state_shift_in_r²SCAN_eV": -0.07, "shift_with_the_hole_eV": {"r²SCAN": 0.09, "LAK": 0.1, "HSE06": 0.08}}, {"line": "O 1s of atom 162", "neighbours_(and_how_many_O_each_metal_has)": "Ga at 1.86 Å (4 O), In at 2.08 Å (5 O), In at 2.09 Å (6 O)", "initial-state_shift_in_r²SCAN_eV": -0.18, "shift_with_the_hole_eV": {"r²SCAN": -0.19, "LAK": -0.2, "HSE06": -0.18}}, {"line": "O 1s of atom 170", "neighbours_(and_how_many_O_each_metal_has)": "Ga at 1.78 Å (4 O), In at 2.05 Å (5 O), In at 2.18 Å (6 O)", "initial-state_shift_in_r²SCAN_eV": -0.18, "shift_with_the_hole_eV": {"r²SCAN": -0.14, "LAK": -0.16, "HSE06": -0.13}}], "initial-state_shifts_of_all_its_atoms_in_r²SCAN_eV": {"In": {"atoms": 24, "standard_deviation": 0.22, "least": -0.47, "most": 0.49, "mean_by_neighbours,_where_three_or_more_have_them": {"the 8 with 5 O": 0.06, "the 16 with 6 O": -0.03}}, "Ga": {"atoms": 36, "standard_deviation": 0.23, "least": -0.62, "most": 0.49, "mean_by_neighbours,_where_three_or_more_have_them": {"the 23 with 4 O": -0.02, "the 13 with 5 O": 0.03}}, "Zn": {"atoms": 12, "standard_deviation": 0.32, "least": -0.6, "most": 0.46, "mean_by_neighbours,_where_three_or_more_have_them": {"the 8 with 4 O": 0.16, "the 4 with 5 O": -0.32}}, "O": {"atoms": 102, "standard_deviation": 0.38, "least": -1.0, "most": 1.01, "mean_by_neighbours,_where_three_or_more_have_them": {"the 8 with Ga2Zn": 0.27, "the 9 with Ga3": 0.26, "the 10 with In2Ga": -0.17, "the 5 with In2Ga2": 0.1, "the 6 with In2GaZn": -0.1, "the 3 with In3": -0.45, "the 6 with In3Ga": 0.06, "the 3 with In3Zn": -0.14, "the 3 with In4": 0.06, "the 19 with InGa2": -0.05, "the 8 with InGa2Zn": 0.11, "the 7 with InGaZn": -0.45, "the 4 with InGaZn2": 0.18}}}, "mean_binding_energy_of_O_1s_less_a_metal_line's,_less_the_same_in_its_crystalline_oxide_eV": {"In 3d, against In₂O₃": {"r²SCAN": 0.27, "LAK": 0.25, "HSE06": 0.25}, "Ga 2p, against β-Ga₂O₃": {"r²SCAN": -0.24, "LAK": -0.24, "HSE06": -0.26}, "Zn 2p, against ZnO": {"r²SCAN": -0.3, "LAK": -0.27, "HSE06": -0.27}}, "mean_seconds_for_one_hole_on_16_vCPUs,_with_the_last_two_starting_from_r²SCAN's_orbitals": {"the start in PBEsol": 308, "r²SCAN": 499, "LAK": 625, "HSE06": 3147}, "run_times": ["r²SCAN ground state, with core levels and field gradients, in VASP (174 atoms): 768 s on 16 vCPUs (Intel Xeon).", "single points with a core hole in r²SCAN, then LAK, then HSE06, in VASP, 14 runs (174 atoms): 2,771 to 7,491 s each on 16 vCPUs (AMD EPYC, Intel Xeon).", "LAK ground state, with core levels and field gradients, in VASP (174 atoms): 1,080 s on 16 vCPUs (AMD EPYC).", "HSE06 ground state, with core levels and field gradients, in VASP (174 atoms): 3,560 s on 16 vCPUs (AMD EPYC)."]}